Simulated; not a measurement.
{"formula": "CsTl2TiI6", "space_group": "P1", "property": "magnetic ordering temperature, exchange couplings and magnons", "method": {"name": "r²SCAN+U+rVV10 (U = 1.4 eV on Ti) fit to collinear orders' energies, with a classical Monte Carlo", "program": "The DFT code and UppASD 6.0.2", "known_error": "On oxides and fluorides with a U it was mostly too low, and came within a quarter of the measured ordering temperature for 7 of 9 in our first test but only 1 of 11 in a second, where it gave 0.1 to 2 times the measured one, and it was far too high for a ferromagnetic iodide."}, "notes": ["These values belong to the calculated collinear order, which may well not be the real one, and another order would have others.", "The couplings are from the energies of collinear orders, with the relaxed crystal held. 18 runs were made, in cells of up to 40 atoms. The k-meshes have 6 to 18 points.", "The Curie–Weiss temperature is much rougher than an ordering temperature, and can have the wrong sign where couplings compete.", "A coupling's neighbours are the number of such pairs that an atom of its first site has, on average.", "With the same couplings, quantum spins S would have mean-field and Curie–Weiss temperatures (S + 1)/S times as large as these classical ones.", "With a U the couplings and magnons may still be too strong. Classical spins order too low, which can hide that in the temperature.", "The values leave out spin–orbit coupling.", "The remaining notes are on the crystal's structure and ground state.", "In our tests on five chlorides and bromides, the gap in r²SCAN with a U was up to 1.5 eV too narrow.", "With spin–orbit coupling a gap in r²SCAN+U+rVV10 is usually too narrow, so it needn't be nearer the real one than the gap without.", "r²SCAN+U+rVV10 can choose the wrong magnetic order, or give one to a crystal that really has none.", "A U can give moments to a compound with one d electron that really has none, as it does the metal SrVO₃, and VO₂, whose ions really pair.", "With a U, an order of the d orbitals can distort a crystal far more than it really does."], "caution": "Some of these results are doubtful; see the notes after them.", "structure": {"cell": {"a": 7.413, "b": 8.505, "c": 8.537, "alpha": 97.84, "beta": 111.5, "gamma": 112.5}, "sites": [["Cs", "1a", 0, 0, 0], ["Tl", "1a", 0.3485, 0.5462, 0.1229], ["Tl", "1a", 0.3658, 0.1377, 0.6991], ["Ti", "1a", 0.011, 0.5512, 0.5013], ["I", "1a", 0.2153, 0.7996, 0.3403], ["I", "1a", 0.2292, 0.3636, 0.4336], ["I", "1a", 0.3846, 0.7847, 0.8391], ["I", "1a", 0.6432, 0.3082, 0.1718], ["I", "1a", 0.8115, 0.7664, 0.527], ["I", "1a", 0.8607, 0.3221, 0.6929]], "relaxed_in": "r²SCAN+U+rVV10 (U = 1.4 eV on Ti)", "starting_structure": "a calculated one from the Alexandria database"}, "values": {"curie_temperature_K": 1.8, "mean_field_temperature_K": 2.5, "curie_weiss_temperature_K": 2.5, "model_keeps_the_order": true, "magnon_bandwidth_meV": 1.9, "mean_spins_with_what_they_induce_μB": {"Ti": 1.0}, "chief_couplings": [{"pair": "Ti–Ti", "distance_Å": 7.41, "neighbours": 2, "J_meV": 0.13}, {"pair": "Ti–Ti", "distance_Å": 8.51, "neighbours": 2, "J_meV": 0.01}, {"pair": "Ti–Ti", "distance_Å": 8.54, "neighbours": 2, "J_meV": 0.08}, {"pair": "Ti–Ti", "distance_Å": 8.89, "neighbours": 2, "J_meV": 0.02}, {"pair": "Ti–Ti", "distance_Å": 9.02, "neighbours": 2, "J_meV": 0.07}, {"pair": "Ti–Ti", "distance_Å": 9.26, "neighbours": 2, "J_meV": 0.01}]}, "ground_state": {"method": "r²SCAN+U+rVV10", "program": "dft", "energy_above_hull_meV_per_atom": 85, "magnetic_order": "ferromagnetic", "kind_of_order_is_decided_in_this_method": false}, "notes_on_the_results": {"notes": ["They are fitted to E = −Σ J e·e over pairs of unit vectors, so a positive J favours parallel spins. There are 6 couplings, out to 9.3 Å, which take in those of longer bonds. The fit misses the energies by 0.00 meV per spin, where those energies span 0.47 meV per spin.", "All of one atom's couplings add up to: Ti +0.65 meV.", "In the model this order is stable against every small turn, so no spiral, canting or other order lies lower.", "The order's stiffness depends on distant couplings, which stand in for all longer ones, so the Monte Carlo's figure is rough.", "The magnons are from linear spin-wave theory without anisotropy, and the stiffness D of ħω = Dq² is 12 meV Å², the geometric mean of three principal values that run from 5.0 to 21. That is an exchange stiffness A of 0.01 pJ/m. But the long waves depend too much on distant couplings for that to be given as a value.", "The remaining notes are on the crystal's structure and ground state.", "The crystal's relaxation moved far from the starting structure.", "The crystal's relaxation began in space group R3 with 10 atoms in the primitive cell, and didn't keep that symmetry.", "The magnetic order is undecided, since the lowest states are too close to rank with confidence. The spins lie 7.4 Å or more apart and hardly couple, so they would be paramagnetic at all but the lowest temperatures."]}, "run_times": {"this_property": ["r²SCAN+U+rVV10 single point, 18 runs (spin-polarised): from 12 s (20 atoms, 12 k-points) to 30 s (40 atoms, 6 k-points) on 16 vCPUs (AMD EPYC), summing to 5.6 min.", "UppASD, classical Heisenberg Monte Carlo temperature scan with the model's ground state and spin waves (1 spin and 6 couplings per cell, supercells of some thousands of spins): 23 s on 16 vCPUs (AMD EPYC).", "Together these used 95 vCPU-minutes."]}}